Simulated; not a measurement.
{"formula": "K2Pd3S4", "space_group": "Fddd", "property": "elastic stiffness", "method": {"name": "r²SCAN, from the stresses under strains of about 1% with the atoms relaxed, at 0 K", "program": "dft", "known_error": "In our tests of r²SCAN on semiconductors and insulators without moments, the bulk modulus was typically 6% from the measured one (167 crystals), and the shear modulus 4%, mostly too high (57)."}, "notes": ["The constants are the independent ones, in Voigt's notation, with x along a and y in the plane of a and b.", "The first three moduli are a polycrystal's, as Hill's means of Reuss's and Voigt's bounds, and they give the sound speeds and the Debye temperature. The hydrostatic bulk modulus is a single crystal's, in the limit of zero pressure. The minimum conductivity is Cahill's estimate of what vibrations alone would carry in the same solid fully disordered, at high temperature, and isn't the crystal's.", "An elastically stable crystal can still have unstable vibrations.", "The remaining notes are on the crystal's structure and ground state.", "The gap in r²SCAN is typically 20 to 30% too narrow, by our tests."], "structure": {"origin_choice": 2, "cell": {"a": 6.12, "b": 10.704, "c": 25.839}, "sites": [["K", "16g", 0.125, 0.125, 0.5467], ["Pd", "8a", 0.125, 0.125, 0.125], ["Pd", "16g", 0.125, 0.125, 0.3742], ["S", "32h", 0.1192, 0.2912, 0.0651]], "relaxed_in": "r²SCAN", "starting_structure": "a calculated one from the Materials Project"}, "values": {"bulk_modulus_GPa": 28.1, "shear_modulus_GPa": 10.4, "young_modulus_GPa": 27.8, "poisson_ratio": 0.34, "elastically_stable": true, "elastic_constants_GPa": {"C11": 58.1, "C12": 39.2, "C13": 15.5, "C22": 55.2, "C23": 12.7, "C33": 31.1, "C44": 8.8, "C55": 9.9, "C66": 10.0}, "density_g_per_cm3": 4.13, "hydrostatic_bulk_modulus_GPa": 25.3, "bulk_modulus_bounds_GPa": [25.3, 31.0], "shear_modulus_bounds_GPa": [10.0, 10.9], "universal_anisotropy_index": 0.68, "bulk_over_shear_modulus": 2.7, "young_moduli_along_x_y_z_GPa": [28.8, 28.6, 26.8], "linear_compressibilities_along_x_y_z_per_TPa": [3.92, 9.25, 26.4], "longitudinal_sound_speed_km_per_s": 3.19, "transverse_sound_speed_km_per_s": 1.59, "mean_sound_speed_km_per_s": 1.78, "debye_temperature_K": 185, "minimum_lattice_thermal_conductivity_W_per_m_K": 0.43}, "ground_state": {"method": "r²SCAN", "program": "dft", "energy_above_hull_meV_per_atom": 0, "magnetic_order": "none"}, "run_times": {"this_property": ["r²SCAN relaxation in a fixed cell for the elastic constants, 7 runs (18 atoms, 48 k-points): from 12 s (1 step) to 52 s (4 steps) on 4 vCPUs, summing to 4.1 min."]}}